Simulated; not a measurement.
{"material": "amorphous La₆₈Hf₂₄Si₈ oxide", "family": "amorphous high-κ oxides", "design": {"base": "La", "second": "Hf", "second_percent": 24, "third": "Si", "third_percent": 8, "fourth": null, "fourth_percent": 0, "nitrogen": 0}, "nominal_atomic_percent": {"Hf": 9.02, "La": 25.56, "O": 62.41, "Si": 3.01}, "method": "One cell of this glass, which learned potentials quenched from the melt and DFT then relaxed. One cell's values scatter about the glass's. Springs kept the hot anions from pairing. So fast a quench leaves more disorder than a real glass has, and the composition may really crystallise or unmix. VASP then calculated the cells in r²SCAN+rVV10 at one k-point, without spin. A cell counts as relaxed if no force is over 0.15 eV/Å. A learned potential proposes how the ions follow a strain or a field, and directions in which it slides are pinned. That can leave one cell's modulus a fifth too high. The moduli are Voigt's averages, an upper bound. Neighbours are counted within 1.32 times the cation's usual distance to its three nearest anions, and their means are over the cations. The mean bond length averages each kind of bond's median. The formation energy is from the elements' crystals and molecules, whose runs had their own cutoff and k-meshes, with no correction. The electrons' responses are plain r²SCAN's. The spectrum is of independent electrons on a finer mesh, with the empty bands raised by HSE06's shift. Tauc's line is fitted where α is 30,000 to 200,000 per cm, and no gap is given where it ends well below the cells' lowest transitions. The index is at 633 nm, from ε∞ in a finite field, with that spectrum's dispersion.", "check_against_measurements": {"summary": "Against measurements on dense films and bulk glasses of oxides and oxynitrides, this method's mean error, and its root-mean-square error in a change, were: density 1% low and 5% (45 cases); Young's modulus 18% low and 21% (29 cases); index 1% high and 3% (34 cases); dielectric constant κ 3% low and 37% (76 cases); Tauc gap 13% low and 23% (31 cases, and 1 with no value). Over amorphous materials of all sorts, they were 1% high and 2% for 50 bond lengths, and 1% high and 13% for 53 coordination numbers. No formation energy or thermal conductivity was compared.", "properties": {"density": {"bar": "met", "least_change_taken_as_resolved": "12%"}, "Young's modulus": {"bar": "missed, with an error in a change of 21% (23% among films), against a bar of 11% and 64% for predicting no change", "least_change_taken_as_resolved": "26%"}, "refractive index": {"bar": "missed, with an error in a change of 4.1% among films, against a bar of 3.5% and 19% for predicting no change", "least_change_taken_as_resolved": "7%"}, "dielectric constant κ": {"bar": "missed, with an error in a change of 37% (45% among films), against a bar of 15% and 90% for predicting no change", "least_change_taken_as_resolved": "57%"}, "Tauc gap": {"bar": "missed, with an error in a change of 23%, against a bar of 9% and 39% for predicting no change", "least_change_taken_as_resolved": "26%"}, "mean bond length": {"bar": "missed, with an error in a change of 2.7% among films, against a bar of 2% and 22% for predicting no change", "least_change_taken_as_resolved": "4%"}, "mean coordination number": {"bar": "missed, with an error in a change of 13% (15% among films), against a bar of 10% and 69% for predicting no change", "least_change_taken_as_resolved": "17%"}}}, "known_limit": "In the comparison with measurements, five of nine films with much La or Zr had a calculated κ of 1.6 to 1.8 times the measured one, though two of LaLuO₃ had a third too little. So a rise in κ that comes from adding either may not be real.", "atoms_in_the_cell": {"Hf": 9, "La": 26, "O": 63, "Si": 3}, "density_g_per_cm3": 6.681, "youngs_modulus_gpa": 89.115, "mean_coordination": 6.237, "mean_bond_length_angstrom": 2.34, "formation_energy_ev_per_atom": -3.696, "static_dielectric_constant": 20.277, "refractive_index": 2.029, "tauc_gap_ev": 5.358, "bulk_modulus_gpa": 82.073, "shear_modulus_gpa": 33.78, "electronic_dielectric_constant": 4.0, "hse06_gap_between_levels_at_gamma_ev": 4.96, "failures": [], "structure_from_the_learned_potential": {"cubic_cell_side_angstrom": 11.594, "positions_angstrom": {"Hf": [[3.873, 4.681, 8.476], [7.106, 2.122, 2.749], [9.019, 3.147, 5.893], [7.521, 9.935, 8.559], [10.724, 3.601, 9.555], [7.599, 5.072, 8.046], [0.763, 9.88, 10.282], [7.328, 4.224, 11.104], [7.897, 7.712, 0.182]], "La": [[4.412, 10.09, 7.424], [10.461, 0.352, 8.336], [4.641, 6.268, 1.859], [4.92, 3.66, 5.155], [6.034, 9.605, 2.443], [2.273, 9.133, 2.219], [8.567, 0.35, 0.051], [1.888, 7.568, 8.361], [10.901, 9.202, 5.839], [0.628, 1.175, 0.142], [3.377, 1.122, 2.885], [1.4, 5.698, 11.365], [11.236, 1.191, 3.969], [0.283, 4.857, 6.66], [1.898, 4.282, 3.131], [6.214, 1.573, 8.454], [7.878, 11.382, 5.281], [3.969, 10.991, 10.946], [10.672, 6.61, 3.287], [5.395, 7.543, 9.506], [10.187, 3.537, 1.337], [10.207, 7.387, 8.999], [10.112, 9.808, 1.998], [3.007, 7.163, 5.143], [7.329, 7.607, 5.59], [2.345, 1.598, 7.955]], "O": [[4.158, 10.734, 1.811], [7.277, 4.158, 6.197], [7.404, 3.42, 9.263], [7.962, 9.575, 0.977], [2.59, 5.249, 7.126], [9.576, 7.513, 1.242], [8.514, 6.717, 7.506], [2.754, 9.484, 9.461], [2.894, 2.75, 4.566], [1.881, 9.372, 5.786], [3.899, 5.369, 3.963], [11.345, 9.54, 8.519], [1.752, 11.259, 3.893], [11.537, 7.18, 7.002], [0.504, 0.05, 6.175], [8.046, 0.125, 9.408], [10.813, 3.399, 5.028], [8.967, 10.049, 7.092], [3.059, 3.403, 9.924], [6.642, 9.61, 4.643], [7.331, 5.659, 1.07], [3.502, 1.682, 0.342], [1.129, 2.121, 2.35], [7.264, 6.036, 10.07], [2.559, 7.007, 1.335], [6.433, 11.309, 7.195], [4.137, 8.176, 3.325], [8.932, 1.444, 6.792], [10.709, 10.612, 11.299], [8.934, 4.874, 3.058], [3.143, 0.091, 6.169], [6.391, 8.582, 7.566], [5.487, 1.744, 3.853], [4.184, 0.573, 8.947], [3.829, 7.837, 7.225], [10.177, 1.725, 10.277], [9.936, 10.865, 4.186], [0.131, 5.14, 1.788], [9.547, 4.166, 7.665], [1.045, 5.908, 4.596], [1.789, 10.559, 0.38], [5.36, 3.567, 11.154], [5.707, 9.94, 9.687], [0.595, 7.867, 10.524], [5.856, 7.88, 0.453], [7.141, 0.271, 2.115], [0.215, 2.663, 8.074], [6.384, 4.132, 2.964], [8.477, 2.057, 4.16], [10.282, 1.015, 1.689], [0.154, 8.696, 3.132], [5.6, 5.552, 7.958], [9.371, 7.926, 4.716], [4.449, 2.978, 7.461], [0.349, 3.486, 11.173], [8.279, 8.577, 9.957], [7.856, 2.719, 0.883], [3.218, 4.262, 0.921], [6.825, 6.69, 3.361], [1.107, 0.263, 9.521], [3.397, 6.221, 9.764], [9.378, 4.456, 10.91], [0.098, 5.411, 9.159]], "Si": [[1.853, 10.976, 5.504], [3.784, 3.199, 11.403], [7.443, 5.357, 2.699]]}}, "structure_relaxed_by_dft": {"cubic_cell_side_angstrom": 11.618, "positions_angstrom": {"Hf": [[3.881, 4.702, 8.49], [7.122, 2.116, 2.756], [9.035, 3.146, 5.905], [7.528, 9.972, 8.577], [10.758, 3.612, 9.576], [7.618, 5.063, 8.067], [0.743, 9.904, 10.297], [7.346, 4.234, 11.138], [7.918, 7.718, 0.185]], "La": [[4.426, 10.117, 7.432], [10.491, 0.363, 8.35], [4.65, 6.278, 1.881], [4.919, 3.638, 5.156], [6.049, 9.632, 2.436], [2.283, 9.145, 2.223], [8.619, 0.353, 0.052], [1.911, 7.603, 8.377], [10.933, 9.219, 5.844], [0.633, 1.186, 0.134], [3.386, 1.114, 2.873], [1.399, 5.716, 11.383], [11.259, 1.203, 3.969], [0.27, 4.879, 6.68], [1.894, 4.287, 3.141], [6.231, 1.595, 8.459], [7.908, 11.409, 5.281], [3.947, 11.006, 10.948], [10.697, 6.626, 3.274], [5.444, 7.542, 9.524], [10.204, 3.558, 1.329], [10.209, 7.42, 9.001], [10.127, 9.813, 2.013], [2.997, 7.173, 5.151], [7.349, 7.646, 5.605], [2.364, 1.611, 7.973]], "O": [[4.157, 10.744, 1.787], [7.273, 4.127, 6.233], [7.419, 3.423, 9.295], [7.993, 9.572, 0.994], [2.579, 5.267, 7.147], [9.607, 7.515, 1.234], [8.527, 6.712, 7.511], [2.727, 9.535, 9.458], [2.906, 2.743, 4.553], [1.889, 9.4, 5.791], [3.905, 5.378, 3.987], [11.341, 9.588, 8.54], [1.762, 11.286, 3.897], [11.577, 7.211, 7.021], [0.494, 0.057, 6.182], [8.028, 0.132, 9.451], [10.846, 3.39, 5.055], [8.978, 10.05, 7.113], [3.076, 3.433, 9.949], [6.663, 9.641, 4.636], [7.356, 5.666, 1.086], [3.523, 1.693, 0.338], [1.134, 2.12, 2.357], [7.321, 6.048, 10.096], [2.548, 7.009, 1.362], [6.457, 11.333, 7.211], [4.143, 8.192, 3.333], [8.947, 1.443, 6.81], [10.716, 10.646, 11.323], [8.955, 4.875, 3.089], [3.148, 0.1, 6.185], [6.414, 8.599, 7.586], [5.492, 1.73, 3.848], [4.203, 0.592, 8.971], [3.857, 7.861, 7.222], [10.204, 1.729, 10.285], [9.96, 10.885, 4.191], [0.134, 5.149, 1.788], [9.566, 4.162, 7.681], [1.034, 5.929, 4.592], [1.761, 10.575, 0.383], [5.376, 3.607, 11.192], [5.69, 9.95, 9.69], [0.596, 7.893, 10.53], [5.881, 7.887, 0.474], [7.18, 0.256, 2.135], [0.239, 2.685, 8.093], [6.394, 4.124, 2.969], [8.489, 2.057, 4.18], [10.31, 1.046, 1.69], [0.164, 8.714, 3.139], [5.617, 5.554, 7.989], [9.413, 7.911, 4.744], [4.436, 2.991, 7.476], [0.358, 3.494, 11.189], [8.28, 8.602, 9.974], [7.859, 2.719, 0.888], [3.224, 4.278, 0.932], [6.849, 6.685, 3.403], [1.111, 0.27, 9.548], [3.414, 6.243, 9.776], [9.399, 4.445, 10.934], [0.068, 5.435, 9.187]], "Si": [[1.853, 11.011, 5.516], [3.798, 3.22, 11.429], [7.458, 5.354, 2.719]]}}, "run_times": ["melt and quench on the learned potential PET-MAD-S 1.6 (with VASP's single points, to correct its pressure), 6 runs (96 to 101 atoms): 10,901 to 15,154 s each on 4 vCPUs (AMD EPYC).", "r²SCAN+rVV10 relaxation in VASP, 6 runs (96 to 101 atoms): 840 to 1,819 s each on 16 vCPUs (AMD EPYC).", "r²SCAN response to a field in VASP, 4 runs (101 atoms): 2,011 to 5,510 s each on 16 vCPUs (AMD EPYC, Intel Xeon).", "r²SCAN+rVV10 force constants in VASP, 4 runs (101 atoms): 1,359 to 2,274 s each on 16 vCPUs (AMD EPYC, Intel Xeon).", "r²SCAN+rVV10 elastic constants in VASP, 6 runs (96 to 101 atoms): 1,821 to 5,592 s each on 16 vCPUs (AMD EPYC, Intel Xeon).", "HSE06 levels in VASP, 4 runs (101 atoms): 359 to 622 s each on 16 vCPUs (AMD EPYC, Intel Xeon).", "r²SCAN optical spectrum in VASP, 4 runs (101 atoms): 1,733 to 1,915 s each on 16 vCPUs (AMD EPYC)."]}